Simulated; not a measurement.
{"formula": "MgPdGa3", "space_group": "P2_1/c", "property": "plasma frequency and Fermi velocity", "method": {"name": "r²SCAN", "program": "The DFT code and BoltzTraP2 26.3.1", "known_error": "In our tests on 28 metals, its plasma frequencies missed the measured ones by 13% in the median and were mostly too high, most of all in the magnets Fe and FeSn, at 1.7 and 2.6 times the measured."}, "notes": ["BoltzTraP2 interpolated the bands from 3360 irreducible k-points. The sums over the Fermi surface are at 300 K, without spin–orbit coupling. The plasma frequency is Drude's, unscreened. All electrons are taken to have one mean free path λ, which isn't calculated. Correlations that make electrons heavier are left out."], "structure": {"cell": {"a": 6.286, "b": 6.116, "c": 9.187, "beta": 102.75}, "sites": [["Mg", "4e", 0.1614, 0.0474, 0.2471], ["Pd", "4e", 0.4505, 0.7533, 0.6708], ["Ga", "4e", 0.0539, 0.712, 0.0198], ["Ga", "4e", 0.2987, 0.5529, 0.3813], ["Ga", "4e", 0.3686, 0.1461, 0.5602]], "relaxed_in": "r²SCAN", "starting_structure": "a calculated one from the Alexandria database"}, "values": {"plasma_frequency_eV": 4.54, "rms_fermi_velocity_1e5_m_per_s": 6.57, "resistivity_times_mean_free_path_1e-16_ohm_m2": 16.8, "lowest_plasma_frequency_eV": 3.52, "highest_plasma_frequency_eV": 5.18, "resistivity_times_mean_free_path_along_best_axis_1e-16_ohm_m2": 13.3, "resistivity_times_mean_free_path_along_worst_axis_1e-16_ohm_m2": 25.3}, "ground_state": {"method": "r²SCAN", "program": "dft", "energy_above_hull_meV_per_atom": 78, "magnetic_order": "none"}, "notes_on_the_results": {"notes": ["The plasma frequency is 5.18 eV along b, 4.76 at 5° from a and 3.52 at 5° from the normal to the ab plane, with a root mean square of 4.54. On their own k-mesh, these sums have 0.31 states per eV and atom at the Fermi level.", "The resistivity times λ is 13.3 × 10⁻¹⁶ Ω m² along b, 15.6 at 3° from a and 25.3 at 3° from the normal to the ab plane, with a harmonic mean of 16.8."]}, "run_times": {"this_property": ["r²SCAN single point with band energies, 13 runs (20 atoms, 150 k-points): from 23 s (bands at 73 k-points) to 4.0 min (bands at 840 k-points) on 16 vCPUs (Intel Xeon), summing to 20 min.", "BoltzTraP2, band interpolation and Boltzmann transport, 4 runs (20 atoms, 9 bands): from 3 s (73 irreducible k-points) to 10 s (1,260 irreducible k-points) on 4 vCPUs (Intel Xeon), summing to 25 s.", "BoltzTraP2, band interpolation and Boltzmann transport (20 atoms, 9 bands, 3,360 irreducible k-points): 27 s on 32 vCPUs (AMD EPYC).", "Together these used 5.7 vCPU-hours."]}}